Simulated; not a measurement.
{"material": "amorphous SiO₂/largely crystalline HfO₂ with an oxide layer of 50% Ho and 50% W", "family": "dipole layers between amorphous silica and largely crystalline hafnia", "design": {"dopant": "W", "codopant": "Ho", "share": 50}, "added_cations_1e14_per_cm2": {"Ho": 3.63, "W": 3.63}, "method": "Learned potentials made this structure. NEP89 quenched the two films, and PET-MAD relaxed them, and then, with every mass set to 25 u, melted the middle of the stack at 5000 K, held it at 3200 K for 4.5 ps, cooled it to 1400 K in 9 ps and then to 100 K, and relaxed it. r²SCAN in our DFT code at 500 eV (PAW, Γ point, dipole correction) then relaxed it for up to 12 steps, towards 0.12 eV/Å. Atoms tagged 0 stayed where the potentials put them, and those tagged 2 moved as one body. The undoped stacks' and crystalline oxides' values were calculated beforehand in our DFT code, with the same PAW files. A threshold shift is the vacuum step of a blank, which is the same stack with a layer of HfO₂, less this stack's. The learned potential is poor for open 4f shells, so it melted Y in place of Ho, and only the DFT relaxation tells the two apart. There Ho is trivalent, with its 4f electrons held in the core, so their levels are left out of the gap.", "check_against_measurements": "This method missed its check: for six elements, differences between mean shifts were 0.32 V off, where 0.25 was allowed and predicting no change gives 0.44. That supports a large change's direction, and not its size. The other quantities are unchecked. No measured shift was compared for Ho. No measured shift was compared for W.", "limits": "There is no silicon channel, gate metal or fixed charge, and the layer was put at the interface by hand. The potentials have no explicit long-range electrostatics. PET-MAD's energies favour large dipoles more than r²SCAN's do, so it probably exaggerates differences between layers. The slab's free faces can set its gap. The melt's height is fixed by an assumed volume for each oxide, which the added thickness mostly repeats.", "note": "This is one small glass. Its step scatters from glass to glass by 0.6 to 1.2 V, depending on the layer, so only the mean of many is a prediction. A state's shares are as our DFT code divides it among the atoms, and another division would give other shares.", "caution": "Some of these results are doubtful; see the notes after them.", "zero_of_the_shifts": "The blank only adds HfO₂ to HfO₂, which should shift nothing, yet its vacuum step lies 0.26 ± 0.05 V from that of the stack with no layer, for an unknown cause. So the zero of these shifts is unsure by about that much, and those from the blank were mostly more negative than the measured ones. This layer's mean shift is negative from the blank and positive from the stack with no layer, so the calculation doesn't show which way it moves a threshold.", "threshold_shift_of_all_cells_V": {"mean": -0.226, "standard_error": 0.082, "cells": 126, "mean_from_the_stack_with_no_layer": 0.037}, "r2SCAN": {"vacuum_step_hafnia_less_silica_eV": -1.567, "slab_gap_eV": 3.075, "highest_filled_state_shares": {"O": 0.95, "Si": 0.0, "Hf": 0.04, "W": 0.0, "Ho": 0.0}, "lowest_empty_state_shares": {"O": 0.38, "Si": 0.01, "Hf": 0.03, "W": 0.58, "Ho": 0.0}, "threshold_shift_V": -0.025, "largest_force_left_eV_per_angstrom": 0.801, "dopants": {"Ho": {"effective_coordination_number": 5.48, "oxygen_bond_angstrom": 2.256, "share_of_its_oxygens_on_Si": 0.36, "share_of_its_oxygens_on_Hf": 0.5}, "W": {"effective_coordination_number": 4.29, "oxygen_bond_angstrom": 1.819, "share_of_its_oxygens_on_Si": 0.37, "share_of_its_oxygens_on_Hf": 0.21}}, "Si_O_Si_bridges": 41, "oxygens_on_one_Si": 14, "O_O_bonds": 0}, "structure_from_the_learned_potentials": {"cell_angstrom": [10.5, 10.5, 30.0], "elements": "O O O Si O Si O Si O O O Si Si O Si O Si O O Si O O O Si Si O O O Si Si O Si O Si O Si O Si O Si O O Si O Si O O O O Si O O O O O O O O O O Si O Si O Si O O O O O Si O O O O O Hf O Hf Hf Hf Hf O O O O Hf O O Hf O O Hf O O Hf O O Hf O O O Hf O O O O Hf O Hf Hf O O O Hf O Hf O Hf O Hf O O Hf O O O O O O O O O O Hf Hf O Hf O Hf O O Hf O O W Ho O O O O W O W O O Ho O O O Ho O O Ho O W O O O O", "tags": "00010110010111000001011011011100011010101001101101001010110000110101000111112111221121212222221222112111212122122211121211122221211211212212211211111111111111111111111111", "positions_angstrom": [[5.747, 2.725, 7.659], [1.735, 3.892, 5.69], [0.318, 4.396, 7.837], [6.101, 3.201, 9.165], [6.294, 5.914, 7.519], [3.74, 1.388, 12.448], [10.226, 3.592, 16.577], [0.259, 4.372, 6.21], [9.318, 0.576, 5.429], [0.057, 10.125, 15.337], [5.131, 6.697, 5.423], [0.052, 6.428, 11.222], [1.149, 4.898, 9.132], [9.443, 8.491, 17.05], [8.843, 1.992, 6.089], [10.344, 5.91, 5.806], [7.461, 5.685, 8.621], [9.013, 8.357, 6.069], [1.593, 8.544, 7.793], [7.859, 7.518, 11.056], [6.5, 4.325, 5.468], [5.739, 9.436, 9.801], [9.91, 9.978, 12.296], [5.953, 2.95, 6.07], [1.817, 7.792, 9.235], [6.866, 7.864, 12.327], [3.918, 0.04, 8.656], [10.442, 5.224, 10.157], [3.592, 4.165, 10.883], [4.36, 9.01, 9.003], [9.634, 3.344, 5.599], [9.035, 6.769, 6.271], [1.346, 0.962, 8.461], [7.274, 6.471, 17.436], [4.792, 0.415, 11.711], [6.416, 5.857, 5.89], [0.71, 7.749, 10.446], [2.049, 9.017, 6.31], [6.188, 1.775, 9.92], [10.226, 0.905, 8.492], [7.167, 6.543, 9.965], [4.352, 7.884, 7.762], [3.193, 3.701, 6.418], [1.954, 6.258, 8.776], [9.155, 9.348, 15.68], [0.735, 9.336, 5.453], [3.161, 8.403, 9.932], [4.962, 4.134, 9.925], [9.304, 1.963, 7.658], [6.043, 0.34, 10.679], [8.743, 6.346, 7.843], [9.842, 10.011, 7.765], [2.286, 4.012, 9.886], [4.4, 3.028, 5.505], [9.088, 6.747, 11.784], [3.531, 5.275, 6.899], [3.678, 2.797, 11.73], [2.321, 0.773, 12.794], [7.236, 1.981, 5.754], [2.794, 10.474, 6.418], [9.833, 9.723, 6.165], [7.792, 6.409, 5.315], [8.948, 10.22, 11.052], [7.45, 0.257, 11.473], [3.943, 6.858, 6.526], [9.663, 0.759, 10.002], [7.516, 4.09, 8.938], [3.419, 5.357, 11.997], [2.828, 7.73, 5.712], [3.059, 2.506, 7.541], [2.815, 0.906, 7.77], [8.505, 8.808, 10.333], [0.918, 2.409, 18.89], [3.909, 2.621, 19.111], [6.79, 5.901, 14.313], [3.866, 5.091, 18.947], [0.484, 5.572, 24.254], [5.76, 0.215, 20.812], [7.069, 1.027, 17.177], [0.388, 1.314, 20.499], [2.235, 8.236, 23.15], [7.483, 5.573, 24.254], [4.472, 7.666, 18.848], [0.486, 10.274, 18.634], [7.485, 6.825, 22.671], [2.096, 0.143, 20.645], [9.234, 8.236, 23.153], [5.812, 2.839, 21.045], [7.482, 4.101, 22.867], [5.731, 2.985, 23.156], [0.483, 9.351, 22.867], [9.232, 4.425, 24.682], [7.485, 0.32, 24.26], [7.482, 1.574, 22.679], [7.87, 4.194, 18.932], [0.484, 0.319, 24.261], [5.738, 9.673, 24.682], [2.234, 4.423, 24.684], [2.254, 3.902, 19.443], [2.387, 7.893, 20.782], [7.486, 9.354, 22.863], [7.665, 7.249, 18.859], [7.736, 6.298, 20.707], [6.482, 2.025, 18.824], [5.728, 1.617, 24.633], [9.032, 8.0, 20.946], [2.232, 6.865, 24.622], [0.582, 6.357, 20.556], [5.733, 6.868, 24.624], [3.982, 5.572, 24.252], [5.608, 3.916, 19.183], [3.98, 4.099, 22.864], [9.232, 9.671, 24.685], [9.235, 1.615, 24.633], [2.183, 9.043, 19.092], [8.897, 1.848, 17.864], [5.67, 9.19, 19.493], [2.231, 1.613, 24.635], [9.219, 9.04, 19.141], [5.731, 4.427, 24.678], [3.87, 1.21, 20.557], [5.752, 7.934, 21.046], [5.138, 0.656, 16.578], [2.231, 2.982, 23.159], [0.483, 6.824, 22.669], [3.984, 6.825, 22.669], [2.236, 9.67, 24.68], [2.934, 9.909, 15.219], [9.236, 6.866, 24.626], [6.015, 5.444, 17.606], [2.302, 5.328, 20.938], [0.483, 1.572, 22.677], [9.407, 5.364, 20.818], [0.355, 7.788, 19.126], [9.232, 2.984, 23.158], [4.075, 6.495, 20.503], [3.98, 1.574, 22.677], [5.736, 8.236, 23.15], [9.202, 2.563, 21.041], [3.986, 0.32, 24.26], [3.988, 9.352, 22.866], [9.101, 0.154, 20.372], [7.478, 1.523, 20.589], [0.484, 4.099, 22.867], [8.054, 0.008, 15.84], [3.736, 0.914, 15.498], [0.421, 1.396, 17.006], [8.635, 5.666, 16.92], [4.415, 1.668, 13.984], [5.875, 5.405, 20.559], [1.23, 6.548, 14.897], [2.461, 6.309, 13.535], [2.685, 7.986, 13.096], [8.587, 3.701, 17.312], [0.931, 5.902, 12.449], [8.566, 8.291, 14.576], [4.387, 6.999, 16.59], [6.674, 7.586, 16.439], [3.692, 5.833, 14.788], [7.288, 3.03, 16.294], [1.151, 9.659, 13.421], [3.953, 10.188, 19.041], [2.505, 1.932, 16.266], [0.506, 6.719, 17.031], [2.197, 2.657, 21.079], [6.815, 7.596, 14.193], [0.917, 5.297, 18.726], [5.208, 8.211, 14.615], [7.304, 9.936, 18.52], [2.359, 7.912, 17.364]]}, "structure_after_r2SCAN": {"cell_angstrom": [10.5, 10.5, 30.0], "elements": "O O O Si O Si O Si O O O Si Si O Si O Si O O Si O O O Si Si O O O Si Si O Si O Si O Si O Si O Si O O Si O Si O O O O Si O O O O O O O O O O Si O Si O Si O O O O O Si O O O O O Hf O Hf Hf Hf Hf O O O O Hf O O Hf O O Hf O O Hf O O Hf O O O Hf O O O O Hf O Hf Hf O O O Hf O Hf O Hf O Hf O O Hf O O O O O O O O O O Hf Hf O Hf O Hf O O Hf O O W Ho O O O O W O W O O Ho O O O Ho O O Ho O W O O O O", "tags": "00010110010111000001011011011100011010101001101101001010110000110101000111112111221121212222221222112111212122122211121211122221211211212212211211111111111111111111111111", "positions_angstrom": [[5.747, 2.725, 7.659], [1.735, 3.892, 5.69], [0.318, 4.396, 7.837], [6.156, 3.155, 9.151], [6.294, 5.914, 7.519], [3.705, 1.142, 12.153], [10.544, 3.321, 16.222], [0.259, 4.372, 6.21], [9.318, 0.576, 5.429], [0.617, 9.658, 14.952], [5.131, 6.697, 5.423], [0.12, 6.399, 11.209], [1.142, 4.926, 9.099], [9.791, 8.271, 16.736], [8.843, 1.992, 6.089], [10.344, 5.91, 5.806], [7.461, 5.685, 8.621], [9.013, 8.357, 6.069], [1.593, 8.544, 7.793], [7.958, 7.5, 11.016], [6.5, 4.325, 5.468], [5.841, 9.423, 9.672], [10.032, 9.843, 12.214], [5.953, 2.95, 6.07], [1.869, 7.818, 9.241], [6.935, 7.865, 12.239], [3.918, 0.04, 8.656], [10.41, 5.282, 10.079], [3.597, 3.949, 10.734], [4.411, 9.022, 8.972], [9.634, 3.344, 5.599], [9.035, 6.769, 6.271], [1.346, 0.962, 8.461], [7.642, 6.292, 17.121], [4.949, 0.268, 11.658], [6.416, 5.857, 5.89], [0.831, 7.77, 10.539], [2.049, 9.017, 6.31], [6.309, 1.727, 9.888], [10.226, 0.905, 8.492], [7.215, 6.507, 9.985], [4.352, 7.884, 7.762], [3.193, 3.701, 6.418], [1.958, 6.285, 8.777], [9.633, 9.214, 15.41], [0.735, 9.336, 5.453], [3.222, 8.419, 9.923], [4.99, 4.059, 9.872], [9.304, 1.963, 7.658], [6.178, 0.274, 10.613], [8.743, 6.346, 7.843], [9.842, 10.011, 7.765], [2.266, 4.008, 9.791], [4.4, 3.028, 5.505], [9.183, 6.762, 11.809], [3.531, 5.275, 6.899], [3.565, 2.442, 11.273], [2.365, 0.344, 12.33], [7.236, 1.981, 5.754], [2.794, 10.474, 6.418], [9.833, 9.723, 6.165], [7.792, 6.409, 5.315], [9.048, 10.158, 11.016], [7.555, 0.176, 11.447], [3.943, 6.858, 6.526], [9.699, 0.762, 10.002], [7.516, 4.09, 8.938], [3.53, 4.972, 11.993], [2.828, 7.73, 5.712], [3.059, 2.506, 7.541], [2.815, 0.906, 7.77], [8.608, 8.759, 10.252], [1.287, 2.204, 18.487], [4.284, 2.455, 18.7], [7.166, 5.775, 14.109], [4.202, 4.943, 18.452], [0.896, 5.305, 23.838], [6.205, -0.009, 20.376], [7.48, 0.862, 16.837], [0.809, 1.081, 20.093], [2.647, 7.97, 22.733], [7.895, 5.306, 23.838], [4.791, 7.504, 18.51], [0.837, 10.085, 18.303], [7.896, 6.558, 22.254], [2.544, -0.068, 20.22], [9.645, 7.969, 22.736], [6.19, 2.577, 20.624], [7.893, 3.834, 22.45], [6.142, 2.718, 22.74], [0.894, 9.084, 22.45], [9.644, 4.158, 24.265], [7.896, 0.054, 23.844], [7.893, 1.308, 22.262], [8.146, 4.127, 18.715], [0.895, 0.053, 23.844], [6.15, 9.406, 24.265], [2.645, 4.156, 24.267], [2.61, 3.688, 19.016], [2.777, 7.687, 20.417], [7.898, 9.087, 22.446], [7.964, 7.071, 18.554], [8.124, 5.95, 20.308], [6.781, 1.842, 18.386], [6.14, 1.35, 24.216], [9.459, 7.686, 20.548], [2.643, 6.598, 24.205], [0.955, 6.144, 20.163], [6.145, 6.601, 24.207], [4.394, 5.306, 23.836], [5.951, 3.746, 18.786], [4.392, 3.833, 22.447], [9.643, 9.405, 24.268], [9.646, 1.348, 24.216], [2.612, 8.853, 18.737], [9.237, 1.813, 17.885], [6.102, 8.962, 19.103], [2.642, 1.346, 24.218], [9.608, 8.821, 18.82], [6.142, 4.16, 24.262], [4.332, 1.016, 20.124], [6.13, 7.708, 20.647], [5.722, 0.447, 15.922], [2.643, 2.716, 22.742], [0.895, 6.557, 22.252], [4.395, 6.558, 22.252], [2.647, 9.404, 24.263], [3.388, 9.647, 14.739], [9.647, 6.599, 24.21], [6.391, 5.242, 17.219], [2.684, 5.103, 20.516], [0.895, 1.306, 22.26], [9.836, 5.099, 20.473], [0.775, 7.614, 18.766], [9.643, 2.718, 22.741], [4.432, 6.283, 20.119], [4.392, 1.307, 22.26], [6.148, 7.97, 22.733], [9.624, 2.336, 20.643], [4.397, 0.053, 23.843], [4.4, 9.086, 22.449], [9.491, -0.098, 20.061], [7.924, 1.331, 20.145], [0.895, 3.833, 22.45], [9.058, 0.183, 15.825], [4.046, 0.646, 15.196], [0.631, 1.118, 16.674], [9.027, 5.498, 16.675], [4.182, 1.678, 13.694], [6.174, 5.166, 20.211], [1.329, 6.611, 14.59], [2.645, 6.052, 13.404], [3.123, 7.628, 12.839], [9.0, 3.529, 17.102], [1.092, 5.746, 12.286], [8.643, 8.445, 14.392], [4.651, 6.646, 16.419], [7.01, 7.464, 16.213], [3.69, 5.476, 14.778], [7.754, 2.866, 16.023], [1.378, 9.17, 12.986], [4.401, 10.008, 18.607], [2.811, 1.408, 16.206], [0.86, 6.595, 16.716], [2.595, 2.431, 20.654], [7.008, 7.46, 14.08], [1.249, 5.09, 18.323], [5.338, 7.821, 14.517], [7.726, 9.781, 18.133], [2.73, 7.705, 17.015]]}, "notes_on_the_results": {"known_limit": "Where our DFT code holds a lanthanide's 4f shell in the core, it uses pslibrary's PAW files with an added f projector. That projector was set by agreement with VASP, so a repeat in VASP isn't wholly independent. "}, "run_times": ["melt and quench of 2 cells with the learned potential PET-MAD, 64 runs (170 atoms): 2,266 to 6,085 s each on 4 vCPUs (AMD EPYC, Intel Xeon).", "r²SCAN relaxation in our DFT code, 127 runs (170 atoms): 151 to 2,371 s each on 16 vCPUs (AMD EPYC, Intel Xeon).", "HSE06 single point in our DFT code, 4 runs (170 atoms): 523 to 592 s each on 16 vCPUs (AMD EPYC)."]}